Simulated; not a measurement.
{"formula": "Mn6CN2", "space_group": "P-31m", "property": "relaxed structure and formation energy", "method": {"name": "r²SCAN", "program": "dft", "known_error": "On magnetic metals in our tests, it missed measured formation enthalpies by 0.08 eV per atom and volumes by 2% on average. Its competing phases and elements may have used any of our builds. Put on one zero, their energies agreed within 0.13 meV per atom in nine of ten, but about one magnetic run in fifty ended in another state."}, "notes": ["A learned potential took the relaxation's first steps, and DFT finished it. No distortion of lower symmetry was looked for, except any that an order of spins or orbitals brings, so the crystal may be unstable against one.", "The hull is built from a list of measured and predicted phases of these elements, in the same method. Most of those were relaxed by a learned potential and then loosely by DFT, which in a few left the potential's cell as it was.", "In our tests the cohesive energies of 22 transition metals missed by 0.4 eV per atom on average, and a compound carries its elements' errors in proportion.", "The states at the Fermi level are averaged over about 0.1 eV.", "Our list of phases has no other structure of this formula, so none was compared.", "r²SCAN can give a metal moments that are too large, or that the real one lacks, and can choose the wrong order.", "r²SCAN's large moments on Mn made several metals' volumes over 5% too large in our tests."], "caution": "Some of these results are doubtful; see the notes after them.", "structure": {"cell": {"a": 4.985, "c": 4.574}, "sites": [["Mn", "6k", 0.3355, 0, 0.247], ["C", "1a", 0, 0, 0], ["N", "2d", "1/3", "2/3", 0.5]], "relaxed_in": "r²SCAN", "before_relaxation": {"source": "a calculated one, made by putting other elements into a structure from the Materials Project or the Crystallography Open Database and relaxing it with the learned potential PET-OMat", "space_group": "P-31m", "cell": {"a": 4.824, "c": 4.374}, "sites": [["Mn", "6k", 0.3402, 0, 0.2452], ["C", "1a", 0, 0, 0], ["N", "2d", "1/3", "2/3", 0.5]]}}, "values": {"formation_energy_eV_per_atom": -0.321, "energy_above_hull_meV_per_atom": 38, "cohesive_energy_eV_per_atom": 4.38, "band_gap_eV": 0.0, "states_at_fermi_level_per_eV_per_atom": 0.48, "unenhanced_sommerfeld_coefficient_mJ_per_K2_per_mol_of_atoms": 1.14, "density_g_per_cm3": 6.24, "volume_Å3_per_atom": 10.93, "magnetic_order": "antiferromagnetic", "kind_of_order_is_decided_in_this_method": true, "net_moment_μB_per_formula_unit": 0.0, "dimensions_of_bonding": 3, "is_polar": false, "nearest_neighbours_Å": {"Mn–C": 2.02, "Mn–N": 2.02}, "neighbours": {"Mn": "1 C at 2.02 Å, 2 N at 2.02 Å and 12 Mn at 2.79 to 2.90 Å", "C": "6 Mn at 2.02 Å [CMn₆ octahedron]", "N": "6 Mn at 2.02 Å [NMn₆ octahedron]"}, "lowest_mixture_of_other_formulas": [{"formula": "Mn3N2", "space_group": "I4/mmm", "share_of_atoms": 0.556, "formation_energy_eV_per_atom": -0.585, "structure_is_from": "the Materials Project"}, {"formula": "Mn4C", "space_group": "Pm-3m", "share_of_atoms": 0.278, "formation_energy_eV_per_atom": -0.076, "structure_is_from": "our own calculations"}, {"formula": "Mn2C", "space_group": "Pnnm", "share_of_atoms": 0.167, "formation_energy_eV_per_atom": -0.077, "structure_is_by_analogy": true}], "energy_above_that_mixture_meV_per_atom": 38}, "notes_on_the_results": {"notes": ["Through its 1 C and 2 N, Mn shares an edge with 1 Mn, and corners with 13 Mn (Mn–C/N–Mn 88 to 180°).", "The formation energy is relative to antiferromagnetic δ-Mn (lower in r²SCAN than its usual form), graphite and N₂ molecules.", "In its magnetic order, a distortion strains the crystal by up to 1.2% and shifts atoms by up to 0.02 Å, which is averaged out in the structure that is given."]}, "run_times": {"relaxation_and_ground_state": ["The learned potential PET-OMat, first guess at the structure, which DFT may not use (9 atoms): 9 s on 4 vCPUs (AMD EPYC).", "r²SCAN single point, 14 runs: from 6 s (9 atoms, 150 k-points, spin-polarised) to 28 s (9 atoms, 1,100 k-points, spin-polarised) on 4 vCPUs, summing to 3.2 min.", "r²SCAN single point, 23 runs (spin-polarised): from 6 s (18 atoms, 196 k-points, light settings) to 20 s (18 atoms, 440 k-points) on 16 vCPUs (AMD EPYC), summing to 4.1 min.", "r²SCAN relaxation, 5 runs (spin-polarised): from 17 s (9 atoms, 8×8×8 k-mesh, 7 steps) to 52 s (9 atoms, 576 k-points, 7 steps) on 16 vCPUs (AMD EPYC), summing to 2.4 min.", "r²SCAN relaxation (9 atoms, 576 k-points, spin-polarised, 7 steps): 59 s on 4 vCPUs (Intel Xeon).", "r²SCAN single point with band energies (18 atoms, 440 k-points, bands at 344 k-points, spin-polarised): 31 s on 16 vCPUs (AMD EPYC).", "Together these used 2.1 vCPU-hours."]}}